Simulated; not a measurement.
{"step": "cyclo[CCH(O)CH2CH2CCHCH2CH2]* + O* → cyclo[CCCH2CH2CCH(O)CH2CH2]* + OH*", "face": "Ir(100)", "about": "Part of a network of reactions for the thermal atomic layer deposition of Ir on itself. The slab was cut from the crystal at rev-vdW-DF2's lattice (a = 3.859 Å), and is 7.7 Å thick, with its lowest 60% of atoms held. In rev-vdW-DF2 its surface energy is 22% above that of the lowest face that was tried, (111). In rev-vdW-DF2's tests of this slab with Cl, CO and an adatom, a finer k-mesh than the energies' moved an energy of adsorption by up to 0.009 eV (0.5%), a wider cell (where the site was the same) by 0.02 eV (0.9%), and more held layers by 0.06 eV (3.3%), where the percentages are of those energies' mean size. This face is as it was cut. A real clean Ir(100) takes on a denser, nearly hexagonal top layer, which many adsorbates undo, and which wasn't calculated.", "method": "Plane-wave PAW DFT in our DFT code. rev-vdW-DF2 made the structures and vibrations, from starts that learned potentials proposed, and r²SCAN+rVV10, optB88-vdW and RPBE are single points on those structures. optB88-vdW is close kin to rev-vdW-DF2, so their agreement shows little, and RPBE has no dispersion, so it binds large fragments too weakly. A star marks what is adsorbed. Each fragment is alone in its cell on a clean face, where a film that grows is crowded and rough. Energies are electronic, with no zero-point energy unless they say so. The slab is Ir125, with its lowest 75 atoms held, in a cell of 1.86 nm² by 25 Å, with a dipole correction. Its k-mesh is 2×2 shifted for structures and 3×3 shifted for energies, which are extrapolated from a Gaussian smearing of 0.2 eV. Each energy had a search for lower electronic states. rev-vdW-DF2's also tested for a magnet, and the other methods have spin only where it found one. Wavenumbers are with the slab held still, so by the reduced mass the stretch of a bond to one of its atoms is too low, by up to about half where that atom is much the lighter. Reactants and products are each at their lowest found, and apart, from runs that aren't among those timed here. Atoms count as bonded within 1.22 times the sum of their covalent radii plus 0.1 Å, and hollows of different stacking aren't told apart.", "search": "The learned potential PET-MAD began 18 scans and 40 guesses with the bonds half made, and refined the lowest, which it also tried at 24 other places. Another learned potential climbed from 32 copies of the lowest tops. DFT tried 2 of the lowest paths, and a lower one may exist. Moves between sites and conformers are taken to be faster than the step. One calculator jumped between all these structures, which is the likely cause of any warning on its trajectory's energy.", "known_errors": ["Against 15 barriers of small molecules on Ru, Rh, Ir and NiAl, derived from measurements (three are those of functionals that match molecular beams, one of them RPBE), the mean absolute error was 0.41 eV (46% of the mean size) in rev-vdW-DF2, 0.50 (55%) in r²SCAN+rVV10, 0.35 (39%) in optB88-vdW and 0.16 (18%) in RPBE. On average rev-vdW-DF2 put the 7 from the gas 0.56 eV (77%) too low, the 5 splittings on the surface 0.29 eV (31%) too low and the 3 recombinations 0.28 eV (22%) too high. In rev-vdW-DF2, 29 differences between them of over 0.2 eV (0.87 on average) were 58% off, and 86% had the right sign. So rev-vdW-DF2 missed our pass mark (0.2 eV and 25%, with differences under 50% off and 85% right in sign). RPBE met it. Trends between faces are barely tested. No measured case had a halogen, a precursor or a large ligand, or was on Mo or a silicide.", "A random 162 steps were searched again on PET-MAD alone, about three times as hard and from another seed. In rev-vdW-DF2 its top was over 0.1 eV lower (about 14% of a typical barrier) in 24, and that much higher in 11. Only 10 of the lower ones were converged saddles that lead to the products, and those were at most 0.5 eV lower.", "As a test of the program alone, VASP made r²SCAN+rVV10 single points on the same structures for 1099 steps of smaller fragments without spin. Its barriers differed from our DFT code's by a mean 0.004 eV (0.6% of their mean size), and by at most 0.03."], "outcome": "The top is a saddle that was converged on DFT's forces, with a negative curvature along its mode. DFT relaxations from its two sides gave the structures before and after it. Those could stop at 0.05 eV/Å, so either may be a shelf and no true minimum.", "top_above_the_reactants_eV": {"rev-vdW-DF2": 1.08, "r²SCAN+rVV10": 1.04, "optB88-vdW": 1.16, "RPBE": 1.14, "range": "0.12 eV, 11% of their mean size (0.12 eV without RPBE)"}, "reaction_energy_eV": {"rev-vdW-DF2": -0.5, "r²SCAN+rVV10": -0.66, "optB88-vdW": -0.45, "RPBE": -0.53, "range": "0.21 eV, 39% of their mean size (0.21 eV without RPBE)", "signs": "agree"}, "rates": {"about": "By transition-state theory, at kT/h over the highest in free energy of the top and the two sides, with no tunnelling, diffusion or count of equivalent paths. Where two fragments meet, a constant is per site, and is to be multiplied by both coverages. The adsorbate's atoms vibrate harmonically on a rigid slab, with imaginary modes and those under 50 cm⁻¹ raised to that, which understates the entropy of what is loosely bound.", "°C": [200, 300, 400], "forward": {"rev-vdW-DF2_zero_point_change_to_the_top_eV": -0.09, "rev-vdW-DF2_prefactor_over_the_top_at_300_°C_per_s": "4.3e+12", "log10_rate_constant_per_s": {"rev-vdW-DF2": [2.1, 4.0, 5.3], "r²SCAN+rVV10": [2.5, 4.3, 5.6], "optB88-vdW": [1.2, 3.2, 4.6], "RPBE": [1.4, 3.4, 4.8], "range": [1.3, 1.1, 1.0], "range_without_RPBE": [1.3, 1.1, 1.0]}}, "backward": {"rev-vdW-DF2_zero_point_change_to_the_top_eV": -0.13, "rev-vdW-DF2_prefactor_over_the_top_at_300_°C_per_s": "3.6e+12", "log10_rate_constant_per_s": {"rev-vdW-DF2": [-3.0, -0.3, 1.7], "r²SCAN+rVV10": [-4.2, -1.3, 0.8], "optB88-vdW": [-3.4, -0.6, 1.4], "RPBE": [-4.0, -1.1, 1.0], "range": [1.2, 1.0, 0.9], "range_without_RPBE": [1.2, 1.0, 0.9]}}}, "in_rev-vdW-DF2": {"apart": {"cyclo[CCH(O)CH2CH2CCHCH2CH2]*": "O to 2 Ir; C to 2 Ir (×2); C to 1 Ir", "O*": "O to 2 Ir", "OH*": "O to 2 Ir", "cyclo[CCCH2CH2CCH(O)CH2CH2]*": "O to 2 Ir; C to 2 Ir (×3)"}, "along_the_path": {"before": {"eV_against_the_top_on_the_structures_mesh": -0.93, "parting_C11–H12_Å": 1.11, "forming_H12–O20_Å": 2.83, "bonded": "O to 2 Ir (×2); C to 2 Ir (×2); C to 1 Ir"}, "top": {"eV_against_the_top_on_the_structures_mesh": 0.0, "parting_C11–H12_Å": 1.29, "forming_H12–O20_Å": 1.32, "bonded": "O to 2 Ir (×2); C to 2 Ir (×3)"}, "after": {"eV_against_the_top_on_the_structures_mesh": -0.8, "parting_C11–H12_Å": 2.48, "forming_H12–O20_Å": 0.98, "bonded": "O to 2 Ir (×2); C to 2 Ir (×3)"}}, "at_the_top": {"bonds_to_the_slab_Å": {"O1–Ir(s)": [2.09, 2.1], "C4–Ir(s)": [2.04, 2.14], "C11–Ir(s)": [2.22, 2.25], "C13–Ir(s)": [2.01, 2.09], "O20–Ir(s)": [1.96, 2.08]}, "own_bonds_Å": {"O1–C2": 1.44, "C2–C4": 1.51, "C4–C5": 1.53, "C5–C8": 1.54, "C8–C11": 1.52, "C11–H12": 1.29, "C11–C13": 1.52, "C13–C14": 1.51, "C2–C17": 1.54, "C14–C17": 1.56}, "bader_charge_e": -1.39, "bader_charges_e": {"O1": -0.94, "C2": 0.48, "C4": -0.22, "C5": 0.03, "C8": 0.05, "C11": -0.36, "C13": -0.21, "C14": 0.04, "C17": 0.03, "O20": -0.82}, "work_function_eV": {"clean": 5.81, "with_it": 5.0}, "d_band_centre_of_the_bonded_atoms_when_clean_eV": -2.03, "largest_move_of_a_slab_atom_Å": 0.28, "wavenumbers_cm-1": "1317i 136 181 183 236 258 282 285 320 338 356 358 392 426 467 507 524 565 600 630 671 682 733 779 816 829 900 919 932 991 1002 1019 1059 1066 1094 1142 1154 1171 1195 1204 1241 1253 1277 1282 1295 1319 1392 1393 1417 1439 1445 2786 2872 2888 2924 2928 2940 2959 2983 2997", "structure_Å": "O1 0.00 0.00 1.57; C2 -0.06 -1.14 2.45; H3 -0.95 -0.95 3.09; C4 -0.27 -2.44 1.71; C5 -0.36 -3.63 2.68; H6 -0.88 -3.32 3.60; H7 -0.99 -4.42 2.22; C8 1.02 -4.24 2.97; H9 1.47 -3.80 3.88; H10 0.91 -5.32 3.16; C11 1.95 -4.00 1.79; H12 3.17 -4.43 1.87; C13 2.56 -2.62 1.68; C14 2.55 -1.62 2.81; H15 3.08 -0.73 2.44; H16 3.16 -2.02 3.64; C17 1.17 -1.17 3.38; H18 0.89 -1.80 4.24; H19 1.29 -0.15 3.78; O20 4.43 -4.29 1.50; Ir(s) 1.43 0.06 0.04; Ir(s) -1.44 0.08 0.06; Ir(s) 1.22 -2.65 0.19; Ir(s) -1.40 -2.65 0.03; Ir(s) 1.45 -5.40 0.10; Ir(s) 4.11 -2.65 0.28; Ir(s) 4.20 -5.55 0.02"}}, "notes": ["Whatever has over nine atoms other than H is in a wider cell than the rest. Each energy is taken against its own cell's clean slab."], "run_times": ["a search for a fragment's poses with the learned potential PET-MAD (144 atoms): 1,061 s on 16 vCPUs (Intel Xeon).", "a search for a step's saddles with the learned potential PET-MAD (145 atoms): 3,099 s on 16 vCPUs (AMD EPYC).", "rev-vdW-DF2 search for a saddle and its ends in our DFT code, with the learned potential PET-MAD choosing the steps (145 atoms): 2,759 s on 16 vCPUs (AMD EPYC).", "rev-vdW-DF2 relaxation of a slab in our DFT code (125 atoms): 186 s on 16 vCPUs (Intel Xeon).", "a run of our DFT code that needed more memory, 2 runs (125 to 145 atoms): 403 to 450 s each on 16 vCPUs (Intel Xeon).", "rev-vdW-DF2 single point on a slab in our DFT code, with a search for lower electronic states, 2 runs (125 to 145 atoms): 833 to 863 s each on 32 vCPUs (Intel Xeon).", "r²SCAN+rVV10 single point on a slab in our DFT code, with a search for lower electronic states, 2 runs (125 to 145 atoms): 405 to 549 s each on 16 vCPUs (AMD EPYC).", "optB88-vdW single point on a slab in our DFT code, with a search for lower electronic states, 2 runs (125 to 145 atoms): 155 to 263 s each on 16 vCPUs (AMD EPYC).", "RPBE single point on a slab in our DFT code, with a search for lower electronic states, 2 runs (125 to 145 atoms): 231 to 290 s each on 16 vCPUs (Intel Xeon).", "rev-vdW-DF2 single point on a slab in our DFT code, with a search for lower electronic states (125 atoms): 291 s on 16 vCPUs (Intel Xeon).", "searches for saddles and their ends with a learned potential, and not DFT (145 atoms): 6 s on one shared H100.", "rev-vdW-DF2 force constants of an adsorbate by finite differences in our DFT code, 4 runs (145 atoms): 1,465 to 4,533 s each on 16 vCPUs (AMD EPYC, Intel Xeon)."]}